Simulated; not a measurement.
{"formula": "C2H6BaN8O4", "space_group": "C2/c", "property": "relaxed structure and formation energy", "method": {"name": "r²SCAN+rVV10", "program": "dft", "known_error": "On molecular and organic crystals with hydrogen in our tests, none with a Hubbard U, it put 14 formation energies 0.1 eV per atom below their measured enthalpies, and made volumes 5% too small, on average. Its competing phases and elements may have used any of our builds. Put on one zero, their energies agreed within 0.13 meV per atom in nine of ten, but about one magnetic run in fifty ended in another state."}, "notes": ["The hull is built from a list of measured and predicted phases of these elements, in the same method. Most of those were relaxed by a learned potential and then loosely by DFT, which in a few left the potential's cell as it was.", "The formation energy leaves out zero-point energy, which matters with so much hydrogen, and in our tests those of compounds rich in N–H bonds lay 0.06 to 0.19 eV per atom below their measured enthalpies.", "An organic compound can lie far above the hull and still keep, since its bonds change only over high barriers.", "The groups are judged by their atoms' distances, and leave out bonds to metals.", "A label such as O1 counts that element's sites, in the structure's order.", "The formation energy is relative to bcc Ba, graphite, O₂ molecules, N₂ molecules and H₂ molecules.", "Our list of phases has no other structure of this formula, so none was compared.", "The gap in r²SCAN+rVV10 is typically 20 to 30% too narrow, by our tests."], "structure": {"cell": {"a": 15.451, "b": 6.156, "c": 9.143, "beta": 107.06}, "sites": [["Ba", "4e", 0, 0.1416, 0.25], ["C", "8f", 0.1931, 0.4619, 0.8533], ["O", "8f", 0.0101, 0.2451, 0.5673], ["O", "8f", 0.1077, 0.4836, 0.8116], ["N", "8f", 0.1644, 0.0228, 0.0072], ["N", "8f", 0.1678, 0.0971, 0.1413], ["N", "8f", 0.2461, 0.387, 0.7707], ["N", "8f", 0.25, 0.4878, 0.4921], ["H", "8f", 0.044, 0.3188, 0.9234], ["H", "8f", 0.0578, 0.3279, 0.6411], ["H", "8f", 0.2377, 0.4333, 0.5944]], "relaxed_in": "r²SCAN+rVV10", "before_relaxation": {"source": "a measured one from the Crystallography Open Database", "space_group": "C2/c", "cell": {"a": 15.488, "b": 6.334, "c": 9.318, "beta": 107.55}, "sites": [["Ba", "4e", 0, 0.1421, 0.25], ["C", "8f", 0.1925, 0.4709, 0.8513], ["O", "8f", 0.0107, 0.2438, 0.5682], ["O", "8f", 0.1068, 0.4949, 0.8091], ["N", "8f", 0.1645, 0.0221, 0.0057], ["N", "8f", 0.1688, 0.0904, 0.1413], ["N", "8f", 0.2443, 0.4034, 0.7702], ["N", "8f", 0.2499, 0.4879, 0.4909], ["H", "8f", 0.0343, 0.2977, 0.9132], ["H", "8f", 0.0544, 0.2977, 0.6348], ["H", "8f", 0.2333, 0.4457, 0.5663]]}}, "values": {"formation_energy_eV_per_atom": -0.667, "energy_above_hull_meV_per_atom": 204, "cohesive_energy_eV_per_atom": 4.54, "band_gap_eV": 4.07, "gap_is_direct": false, "least_direct_gap_eV": 4.11, "density_g_per_cm3": 2.74, "volume_Å3_per_atom": 9.9, "magnetic_order": "none", "covalent_groups_of_non_metals_per_formula_unit": {"CHN4O": 2, "H2O": 2}, "dimensions_of_bonding": 3, "is_polar": false, "nearest_neighbours_Å": {"O–H": 0.98, "N–H": 1.06, "C–O": 1.27, "N–N": 1.3, "Ba–O": 2.8}, "neighbours": {"Ba": "6 O (2 at 2.80, 2 at 2.93 and 2 at 2.94 Å) and 4 N (2 at 3.05 and 2 at 3.08 Å)", "C": "1 O at 1.27 Å and 2 N at 1.35 Å", "O1": "2 H at 0.98 Å (101° apart) and 2 Ba at 2.93 and 2.94 Å (Ba–O–Ba 113°)", "O2": "1 C at 1.27 Å and 1 Ba at 2.80 Å", "N1 and N2": "2 N at 1.30 to 1.34 Å (107 to 111° apart) and 1 Ba at 3.05 to 3.08 Å", "N3": "1 N at 1.34 Å and 1 C at 1.35 Å (N–N–C 107°)", "N4": "1 H at 1.06 Å, 1 N at 1.34 Å and 1 C at 1.35 Å (N–N–C 110°)", "H1 and H2": "1 O at 0.98 Å, facing 1 O at 1.80 to 1.91 Å (O–H···O 152 to 156°)", "H3": "1 N at 1.06 Å, facing 1 N at 1.60 Å (N–H···N 163°)"}, "lowest_mixture_of_other_formulas": [{"formula": "NH4CH2O2N", "space_group": "Ibam", "share_of_atoms": 0.262, "formation_energy_eV_per_atom": -0.731, "structure_is_from": "the Materials Project"}, {"formula": "N2", "space_group": "P4_2/mnm", "share_of_atoms": 0.254, "formation_energy_eV_per_atom": -0.047, "structure_is_from": "the Materials Project"}, {"formula": "BaCO3", "space_group": "Pnma", "share_of_atoms": 0.238, "formation_energy_eV_per_atom": -2.494, "structure_is_from": "the Materials Project"}, {"formula": "NH3", "space_group": "P2_13", "share_of_atoms": 0.127, "formation_energy_eV_per_atom": -0.365, "structure_is_from": "the Materials Project"}, {"formula": "C3H6N6", "space_group": "P2_1/c", "share_of_atoms": 0.119, "formation_energy_eV_per_atom": -0.23}], "energy_above_that_mixture_meV_per_atom": 204}, "measured": ["Measured at 298 K: a = 15.488 Å, b = 6.334 Å, c = 9.318 Å and β = 107.55° (He et al., Dalton Trans., 2017; COD 7043373). The relaxed volume is 4.6% smaller. In the measured cell, the relaxed fractional coordinates put every atom but H within 0.11 Å of its measured place, and every H within 0.27 Å. A measured place of H is often rough, above all where it was found with X-rays, which hardly see H and put it too near the atom that it is bonded to.", "Measured: volume 10.38 Å³/atom (298 K, diffraction)."], "notes_on_the_results": {"notes": ["DFT reaches this structure both by itself and after a learned potential has taken the relaxation's first steps. No distortion of lower symmetry was looked for, except any that an order of spins or orbitals brings, so the crystal may be unstable against one.", "Through its 6 O and 4 N, Ba shares edges with 2 Ba, and corners with 2 C. Through its 1 O and 2 N, C shares a corner with 1 Ba.", "The relaxed crystal is itself among the listed phases, and the Materials Project or the COD lists a sample in its space group.", "No moments survive from a start with parallel spins.", "The band gap is indirect, from Γ to the zone-boundary point k = (1, 0, 0). The least direct gap lies at Γ. Here k is in the reciprocal axes of the conventional cell."]}, "run_times": {"relaxation_and_ground_state": ["The learned potential PET-MAD, first guess at the structure, which DFT may not use (42 atoms): 16 s on 4 vCPUs (Intel Xeon).", "r²SCAN+rVV10 single point, 3 runs (42 atoms): from 10 s to 14 s (both of those: 30 k-points, spin-polarised) on 16 vCPUs (AMD EPYC), summing to 34 s.", "r²SCAN+rVV10 relaxation, 2 runs (42 atoms, 10 steps): 17 s (16 k-points) and 24 s (30 k-points) on 16 vCPUs (AMD EPYC).", "r²SCAN+rVV10 single point with band energies, 2 runs (42 atoms, 30 k-points): 8 s (bands at 10 k-points) and 17 s (bands at 58 k-points) on 16 vCPUs (AMD EPYC).", "Together these used 28 vCPU-minutes."]}}